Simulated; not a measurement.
{"formula": "Ti2TaRu", "space_group": "P4/mmm", "property": "relaxed structure and formation energy", "method": {"name": "r²SCAN", "program": "dft", "known_error": "On alloys and other crystals with few anions or none in our tests, it missed measured formation enthalpies by 0.05 eV per atom and volumes by 1.5% on average. Its competing phases and elements may have used any of our builds. Put on one zero, their energies agreed within 0.13 meV per atom in nine of ten, but about one magnetic run in fifty ended in another state."}, "notes": ["A learned potential took the relaxation's first steps, and DFT finished it. No distortion of lower symmetry was looked for, except any that an order of spins or orbitals brings, so the crystal may be unstable against one.", "The values with spin–orbit coupling rest on a further run, with no atom moved. All the others leave it out.", "The hull is built from a list of measured and predicted phases of these elements, in the same method. Most of those were relaxed by a learned potential and then loosely by DFT, which in a few left the potential's cell as it was.", "In our tests the cohesive energies of 22 transition metals missed by 0.4 eV per atom on average, and a compound carries its elements' errors in proportion.", "The states at the Fermi level are averaged over about 0.1 eV.", "The formation energy is relative to ω-Ti (lower in r²SCAN than its usual form), bcc Ta and hcp Ru.", "Our list of phases has no other structure of this formula, so none was compared."], "values": {"formation_energy_eV_per_atom": -0.392, "energy_above_hull_meV_per_atom": 41, "cohesive_energy_eV_per_atom": 6.3, "band_gap_eV": 0.0, "states_at_fermi_level_per_eV_per_atom": 0.9, "unenhanced_sommerfeld_coefficient_mJ_per_K2_per_mol_of_atoms": 2.12, "density_g_per_cm3": 9.84, "volume_Å3_per_atom": 15.93, "magnetic_order": "none", "formation_energy_with_spin_orbit_eV_per_atom": -0.398, "band_gap_with_spin_orbit_eV": 0.0, "states_at_fermi_level_with_spin_orbit_per_eV_per_atom": 0.88, "dimensions_of_bonding": 3, "is_polar": false, "nearest_neighbours_Å": {"Ti–Ru": 2.65, "Ti–Ta": 2.86}, "neighbours": {"Ti": "4 Ru at 2.65 Å, 4 Ta at 2.86 Å and 5 Ti (1 at 3.03 and 4 at 3.07 Å)", "Ta": "8 Ti at 2.86 Å, 4 Ta at 3.07 Å and 2 Ru at 3.39 Å", "Ru": "8 Ti at 2.65 Å, 4 Ru at 3.07 Å and 2 Ta at 3.39 Å"}, "lowest_mixture_of_other_formulas": [{"formula": "Ti3Ru2", "space_group": "I4/mmm", "share_of_atoms": 0.5, "formation_energy_eV_per_atom": -0.688, "structure_is_from": "our own calculations"}, {"formula": "Ti4Ru", "space_group": "R-3m", "share_of_atoms": 0.25, "formation_energy_eV_per_atom": -0.348, "structure_is_by_analogy": true}, {"formula": "Ta", "space_group": "P-42_1m", "share_of_atoms": 0.25, "formation_energy_eV_per_atom": -0.01, "lies_below_the_elements_reference": true, "structure_is_from": "the Materials Project"}], "energy_above_that_mixture_meV_per_atom": 41}, "structure": {"cell": {"a": 3.068, "c": 6.77}, "sites": [["Ti", "2g", 0, 0, 0.2762], ["Ta", "1c", 0.5, 0.5, 0], ["Ru", "1d", 0.5, 0.5, 0.5]], "relaxed_in": "r²SCAN", "before_relaxation": {"source": "a calculated one from the Alexandria database", "space_group": "P4/mmm", "cell": {"a": 3.085, "c": 6.763}, "sites": [["Ti", "2g", 0, 0, 0.2742], ["Ta", "1c", 0.5, 0.5, 0], ["Ru", "1d", 0.5, 0.5, 0.5]]}}, "notes_on_the_results": {"notes": ["No lower state came from starting with parallel or opposed spins."]}, "run_times": {"relaxation_and_ground_state": ["The learned potential PET-MAD, first guess at the structure, which DFT may not use (4 atoms): 12 s on 4 vCPUs (AMD EPYC).", "r²SCAN single point, 17 runs: from 4 s (4 atoms, 486 k-points, light settings) to 14 s (8 atoms, 256 k-points, spin-polarised, light settings) on 4 vCPUs (AMD EPYC), summing to 2.6 min.", "r²SCAN relaxation (4 atoms, 576 k-points, 5 steps): 10 s on 4 vCPUs (AMD EPYC).", "r²SCAN relaxation (4 atoms, 3,150 k-points, 6 steps): 16 s on 16 vCPUs (AMD EPYC).", "r²SCAN single point with band energies (4 atoms, 648 k-points, bands at 306 k-points): 10 s on 4 vCPUs (AMD EPYC).", "r²SCAN single point with density of states (4 atoms, 2,250 k-points): 16 s on 4 vCPUs (AMD EPYC).", "r²SCAN+SOC single point with density of states (4 atoms, 2,250 k-points): 19 s on 16 vCPUs (AMD EPYC).", "Together these used 23 vCPU-minutes."]}}